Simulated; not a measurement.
{"formula": "Ca2VF8", "space_group": "C2/m", "property": "Bader charges", "method": {"name": "r²SCAN+U (U = 1 eV on V), with Bader's analysis of the density", "program": "our DFT code", "known_error": "In our tests on over 100 crystals, our DFT code's and VASP's mean charges of an element differed by 0.01 e in the median, and by about 0.3 e at most, in perchlorates, where our DFT code's match a calculation with all the electrons."}, "notes": ["Sites are numbered by element in the order of the structure's list, and are given only where an element's atoms differ by 0.05 e or more.", "A Bader charge is not an oxidation state: in a salt it's usually smaller, and in an alloy it also counts how the atoms share the space.", "Our own script averages the atoms' charges, and gives any maximum of the density on a bond between two like atoms of a non-metal or metalloid to those atoms.", "The remaining notes are on the crystal's structure and ground state.", "In our tests on five chlorides and bromides, the gap in r²SCAN with a U was up to 1.5 eV too narrow. We have tested no fluoride, whose gap may be several eV too narrow.", "r²SCAN+U can choose the wrong magnetic order, or give one to a crystal that really has none.", "A U can give moments to a compound with one d electron that really has none, as it does the metal SrVO₃, and VO₂, whose ions really pair."], "caution": "The crystal's structure or ground state is in some doubt; see the notes after the results.", "structure": {"cell": {"a": 9.479, "b": 7.186, "c": 4.497, "beta": 109.93}, "sites": [["Ca", "4i", 0.3414, 0, 0.6389], ["V", "2a", 0, 0, 0], ["F", "4i", 0.1178, 0, 0.7677], ["F", "4i", 0.4075, 0, 0.1899], ["F", "8j", 0.1288, 0.1796, 0.2631]], "relaxed_in": "r²SCAN+U (U = 1 eV on V)", "starting_structure": "a guess, made by putting other elements into another crystal's structure, and relaxing or resizing it with learned potentials"}, "values": {"mean_charges_e": {"Ca": 1.71, "V": 2.46, "F": -0.73}, "charges_of_unlike_sites_e": {"F1": -0.64, "F2": -0.83, "F3": -0.73}, "mean_basin_volumes_Å3": {"Ca": 11.4, "V": 6.5, "F": 14.3}}, "ground_state": {"method": "r²SCAN+U", "program": "our DFT code", "energy_above_hull_meV_per_atom": 0, "magnetic_order": "ferromagnetic", "kind_of_order_is_decided_in_this_method": false}, "notes_on_the_results": {"notes": ["The remaining notes are on the crystal's structure and ground state.", "The magnetic order is undecided, since the lowest states are too close to rank with confidence."]}, "run_times": {"this_property": ["Our DFT code, r²SCAN+U single point with Bader charges (11 atoms, 288 k-points, spin-polarised): 21 s on 16 vCPUs (AMD EPYC)."]}}